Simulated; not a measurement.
{"formula": "Fe2InSnO6", "space_group": "P1", "property": "relaxed structure and formation energy", "method": {"name": "r²SCAN+U (U = 2.5 eV on Fe)", "program": "dft", "known_error": "On oxides and halides with a U in our tests, it missed measured formation enthalpies by 0.03 eV per atom and volumes by 1% on average. Its competing phases and elements may have used one too. Put on one zero, their energies agreed within 0.13 meV per atom in nine of ten, but about one magnetic run in fifty ended in another state."}, "notes": ["A learned potential took the relaxation's first steps, and DFT finished it. No distortion of lower symmetry was looked for, except any that an order of spins or orbitals brings, so the crystal may be unstable against one.", "The values with spin–orbit coupling rest on a further run, with no atom moved and the spins started along c. All the others leave it out.", "The hull is built from a list of measured and predicted phases of these elements, in the same method. Most of those were relaxed by a learned potential and then loosely by DFT, which in a few left the potential's cell as it was.", "The energies of the metals with a U, and of O₂, F₂ and Cl₂, each have a shift that is fitted to measured formation enthalpies.", "A label such as Fe1 counts that element's sites, in the structure's order.", "Our list of phases has no other structure of this formula, so none was compared.", "In our tests on oxides, the gap in r²SCAN with a U missed measured ones by 0.5 eV on average, and was about as often too wide as too narrow.", "r²SCAN+U can choose the wrong magnetic order, or give one to a crystal that really has none.", "With a U, an order of the d orbitals can distort a crystal far more than it really does."], "caution": "Some of these results are doubtful; see the notes after them.", "values": {"formation_energy_eV_per_atom": -1.758, "energy_above_hull_meV_per_atom": 39, "band_gap_eV": 0.85, "gap_is_direct": false, "least_direct_gap_eV": 0.96, "density_g_per_cm3": 6.37, "volume_Å3_per_atom": 11.5, "magnetic_order": "ferrimagnetic", "kind_of_order_is_decided_in_this_method": true, "net_moment_μB_per_formula_unit": 1.0, "formation_energy_with_spin_orbit_eV_per_atom": -1.754, "band_gap_with_spin_orbit_eV": 0.85, "dimensions_of_bonding": 3, "is_polar": true, "nearest_neighbours_Å": {"Fe–O": 1.98, "Sn–O": 2.04, "In–O": 2.1}, "neighbours": {"Fe1": "6 O at 1.98 to 2.15 Å [FeO₆ octahedron, angles 77 to 103°]", "Fe2": "6 O at 2.00 to 2.30 Å [FeO₆ octahedron, uneven bonds, angles 80 to 105°]", "In": "6 O at 2.10 to 2.28 Å [InO₆ octahedron, angles 79 to 106°]", "Sn": "6 O at 2.04 to 2.13 Å [SnO₆ octahedron, angles 77 to 103°]", "O1, O3, O5 and O6": "2 Fe at 2.00 to 2.21 Å, 1 In at 2.10 to 2.27 Å and 1 Sn at 2.06 to 2.13 Å", "O2 and O4": "2 Fe (1 at 1.98 to 1.99 and 1 at 2.26 to 2.30 Å), 1 Sn at 2.04 to 2.05 Å and 1 In at 2.24 to 2.28 Å"}, "shortest_distances_of_other_pairs_Å": {"Fe–Sn": 2.94, "Fe–In": 3.01, "In–Sn": 3.8, "Fe–Fe": 3.82}, "lowest_mixture_of_other_formulas": [{"formula": "Fe3O4", "space_group": "Imma", "share_of_atoms": 0.438, "formation_energy_eV_per_atom": -1.65, "structure_is_from": "the Materials Project"}, {"formula": "SnO2", "space_group": "P4_2/mnm", "share_of_atoms": 0.3, "formation_energy_eV_per_atom": -1.968, "structure_is_from": "the Materials Project"}, {"formula": "In2O3", "space_group": "Ia-3", "share_of_atoms": 0.25, "formation_energy_eV_per_atom": -1.94, "structure_is_from": "the Materials Project"}, {"formula": "Fe", "share_of_atoms": 0.013}], "energy_above_that_mixture_meV_per_atom": 39}, "structure": {"cell": {"a": 5.291, "b": 5.331, "c": 5.586, "alpha": 90.84, "beta": 117.63, "gamma": 119.67}, "sites": [["Fe", "1a", 0, 0, 0], ["Fe", "1a", 0.0014, 0.5036, 0.4954], ["In", "1a", 0.4243, 0.712, 0.1377], ["Sn", "1a", 0.4175, 0.2081, 0.626], ["O", "1a", 0.202, 0.3926, 0.3199], ["O", "1a", 0.205, 0.2849, 0.8199], ["O", "1a", 0.4964, 0.1129, 0.3108], ["O", "1a", 0.5332, 0.9223, 0.8168], ["O", "1a", 0.8987, 0.6107, 0.8103], ["O", "1a", 0.9258, 0.8167, 0.3143]], "relaxed_in": "r²SCAN+U (U = 2.5 eV on Fe)", "before_relaxation": {"source": "a calculated one from the Alexandria database", "space_group": "R3", "cell": {"a": 5.396, "c": 14.251}, "sites": [["Fe", "3a", 0, 0, 0], ["Fe", "3a", 0, 0, 0.4953], ["In", "3a", 0, 0, 0.7108], ["Sn", "3a", 0, 0, 0.2086], ["O", "9b", 0.0067, 0.717, 0.1038], ["O", "9b", 0.0085, 0.3217, 0.6044]]}}, "notes_on_the_results": {"notes": ["The crystal's relaxation began in space group R3 with 10 atoms in the primitive cell, and didn't keep that symmetry.", "Through its 6 O, Fe1 shares a face with 1 Sn, edges with 3 In, and corners with 6 Fe (Fe–O–Fe 131 to 134°) and 3 Sn. Through its 6 O, Fe2 shares a face with 1 In, edges with 3 Sn, and corners with 6 Fe (Fe–O–Fe 131 to 134°) and 3 In. Through its 6 O, In shares a face with 1 Fe, edges with 3 Fe, and corners with 3 Fe and 6 Sn. Through its 6 O, Sn shares a face with 1 Fe, edges with 3 Fe, and corners with 3 Fe and 6 In.", "The formation energy is relative to Fe's fitted energy, tetragonal In, grey Sn and O₂'s fitted energy.", "The lowest calculated mixture of competing phases rests on the fitted energy of Fe, with which that metal's compounds are usually off by 0.1 eV for each of its atoms, and seldom by over 0.3. Alloys and other metal-rich compounds of Fe are left out in r²SCAN+U, and one of them might lower the mixture.", "Occupations of the d shells' natural orbitals, out of 1 for each spin, with U = 2.5 eV on Fe: Fe1, majority 1.00 × 3, 0.99 × 2 and minority 0.27, 0.26, 0.10, 0.09, 0.08; Fe2, majority 1.00 × 2, 0.99 × 3 and minority 0.98, 0.13, 0.09, 0.04 × 2.", "The electrons with a U may settle in several states, and this is the lowest that a search found in this cell. The orbitals with a U have less symmetry than the starting structure, and the atoms were free to follow.", "The band gap is indirect, from a point near k = (0.41, 0.07, −0.27) to Γ. Both edges of the gap belong to the majority spin. The least direct gap within one spin lies at Γ. Here k is in the reciprocal axes of the conventional cell."]}, "run_times": {"relaxation_and_ground_state": ["The learned potential PET-OMat, first guess at the structure, which DFT may not use (10 atoms): 19 s on 4 vCPUs (AMD EPYC).", "r²SCAN+U single point, 8 runs (10 atoms): from 15 s (98 k-points, spin-polarised) to 51 s (100 k-points, spin-polarised) on 4 vCPUs (AMD EPYC), summing to 4.2 min.", "r²SCAN+U single point, 20 runs (spin-polarised): from 15 s (10 atoms, 180 k-points, light settings) to 41 s (10 atoms, 384 k-points) on 16 vCPUs (AMD EPYC), summing to 8.2 min.", "r²SCAN+U search for the lowest filling of the orbitals, 3 runs (10 atoms, spin-polarised, light settings): from 79 s (3×3×3 k-mesh) to 1.7 min (25 k-points) on 4 vCPUs (AMD EPYC), summing to 4.6 min.", "r²SCAN+U relaxation, 6 runs (10 atoms, spin-polarised): from 36 s (7×7×7 k-mesh, 2 steps) to 2.3 min (180 k-points, 19 steps) on 16 vCPUs (AMD EPYC), summing to 8.8 min.", "r²SCAN+U single point with band energies, 3 runs (10 atoms, spin-polarised): from 12 s (5×5×5 k-mesh, bands at 19 k-points) to 42 s (7×7×7 k-mesh, bands at 506 k-points) on 16 vCPUs (AMD EPYC), summing to 82 s.", "r²SCAN+U+SOC single point with band energies (10 atoms, 5×5×5 k-mesh, bands at 19 k-points): 1.9 min on 16 vCPUs (AMD EPYC).", "Together these used 6.0 vCPU-hours."]}}